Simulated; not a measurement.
{"formula": "LaSc4Mg5", "space_group": "P4/mmm", "property": "relaxed structure and formation energy", "method": {"name": "r²SCAN", "program": "dft", "known_error": "On alloys and other crystals with few anions or none in our tests, it missed measured formation enthalpies by 0.05 eV per atom and volumes by 1.5% on average. Its competing phases and elements may have used any of our builds. Put on one zero, their energies agreed within 0.13 meV per atom in nine of ten, but about one magnetic run in fifty ended in another state."}, "notes": ["A learned potential took the relaxation's first steps, and DFT finished it. No distortion of lower symmetry was looked for, except any that an order of spins or orbitals brings, so the crystal may be unstable against one.", "The hull is built from a list of measured and predicted phases of these elements, in the same method. Most of those were relaxed by a learned potential and then loosely by DFT, which in a few left the potential's cell as it was.", "In our tests the cohesive energies of 22 transition metals missed by 0.4 eV per atom on average, and a compound carries its elements' errors in proportion.", "The states at the Fermi level are averaged over about 0.1 eV.", "A label such as Sc1 counts that element's sites, in the structure's order.", "The formation energy is relative to double hcp La, hcp Sc (ferromagnetic in r²SCAN, unlike the real metal; the moments lower that metal by about 40 meV per Sc atom) and hcp Mg.", "Our list of phases has no other structure of this formula, so none was compared."], "caution": "Some of these results are doubtful; see the notes after them.", "values": {"formation_energy_eV_per_atom": -0.047, "energy_above_hull_meV_per_atom": 30, "cohesive_energy_eV_per_atom": 2.91, "band_gap_eV": 0.0, "states_at_fermi_level_per_eV_per_atom": 0.91, "unenhanced_sommerfeld_coefficient_mJ_per_K2_per_mol_of_atoms": 2.16, "density_g_per_cm3": 2.94, "volume_Å3_per_atom": 24.85, "magnetic_order": "ferrimagnetic", "kind_of_order_is_decided_in_this_method": false, "net_moment_μB_per_formula_unit": 0.03, "dimensions_of_bonding": 3, "is_polar": false, "nearest_neighbours_Å": {"Sc–Mg": 3.11, "La–Mg": 3.48}, "neighbours": {"La": "8 Mg at 3.48 Å and 4 La at 3.60 Å [cuboctahedron]", "Sc1": "8 Mg (4 at 3.11 and 4 at 3.13 Å) and 5 Sc (1 at 3.59 and 4 at 3.60 Å)", "Sc2": "8 Mg at 3.12 Å and 6 Sc (1 at 3.59, 4 at 3.60 and 1 at 3.61 Å)", "Mg1": "8 Sc at 3.12 Å and 6 Mg (4 at 3.60 and 2 at 3.61 Å)", "Mg2": "4 Sc at 3.13 Å, 4 La at 3.48 Å and 5 Mg (4 at 3.60 and 1 at 3.61 Å)", "Mg3": "8 Sc (4 at 3.11 and 4 at 3.12 Å) and 6 Mg (4 at 3.60 and 2 at 3.61 Å)"}, "lowest_mixture_of_other_formulas": [{"formula": "Sc4Mg3", "space_group": "I4/mmm", "share_of_atoms": 0.467, "formation_energy_eV_per_atom": -0.036, "structure_is_from": "Alexandria"}, {"formula": "LaMg3", "space_group": "Fm-3m", "share_of_atoms": 0.4, "formation_energy_eV_per_atom": -0.152, "structure_is_from": "the Materials Project"}, {"formula": "Sc", "share_of_atoms": 0.133}], "energy_above_that_mixture_meV_per_atom": 30}, "structure": {"cell": {"a": 3.6, "c": 19.179}, "sites": [["La", "1a", 0, 0, 0], ["Sc", "2g", 0, 0, 0.219], ["Sc", "2g", 0, 0, 0.406], ["Mg", "1d", 0.5, 0.5, 0.5], ["Mg", "2h", 0.5, 0.5, 0.1237], ["Mg", "2h", 0.5, 0.5, 0.3118]], "relaxed_in": "r²SCAN", "before_relaxation": {"source": "a calculated one from the Alexandria database", "space_group": "P4/mmm", "cell": {"a": 3.607, "c": 19.001}, "sites": [["La", "1a", 0, 0, 0], ["Sc", "2g", 0, 0, 0.2188], ["Sc", "2g", 0, 0, 0.4057], ["Mg", "1d", 0.5, 0.5, 0.5], ["Mg", "2h", 0.5, 0.5, 0.123], ["Mg", "2h", 0.5, 0.5, 0.3117]]}}, "notes_on_the_results": {"notes": ["Another order lies about as low in the rougher runs, and the net moment is small, so the kind of order isn't decided.", "DFT often gives a metal weak moments that the real one lacks, so this one's may not be real."]}, "run_times": {"relaxation_and_ground_state": ["The learned potential PET-MAD, first guess at the structure, which DFT may not use (10 atoms): 10 s on 4 vCPUs (AMD EPYC).", "r²SCAN single point, 10 runs: from 9 s (10 atoms, 128 k-points, light settings) to 76 s (20 atoms, 64 k-points, spin-polarised, light settings) on 4 vCPUs (AMD EPYC), summing to 6.3 min.", "r²SCAN single point, 12 runs (spin-polarised): from 13 s (20 atoms, 81 k-points, light settings) to 82 s (20 atoms, 200 k-points) on 16 vCPUs (AMD EPYC), summing to 7.1 min.", "r²SCAN relaxation (10 atoms, 144 k-points, spin-polarised, 5 steps): 22 s on 16 vCPUs (AMD EPYC).", "r²SCAN single point with band energies (20 atoms, 200 k-points, bands at 120 k-points, spin-polarised): 1.8 min on 16 vCPUs (AMD EPYC).", "Together these used 2.9 vCPU-hours."]}}